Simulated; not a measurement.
{"material": "amorphous As₃₆Si₈Se₅₆", "family": "chalcogenide glasses", "design": {"Ge": 0, "As": 36, "Sb": 0, "Si": 8, "Ga": 0, "chalcogens": {"Se": 100}}, "nominal_atomic_percent": {"As": 36, "Si": 8, "Se": 56.0}, "method": "A learned potential (a NEP fitted to r²SCAN-D3) cooled 16 melts of about 400 atoms from 1400 K at 0.5 K/ps in LAMMPS. The melts were cooled under 0.1 GPa, which was then released. The densities and neighbours are the potential's, at 300 K, over the 16 that stayed amorphous. The mean coordination counts an atom's neighbours, which lie within 1.18 times the sum of the covalent radii. The neighbours are counted in the same way. The rest are means over small cells, which the potential quenched faster. r²SCAN-D3 in the DFT code relaxed the atoms without spin, in a cell whose volume the potential had set, and HSE06 was run on the result. A gap lies between a cell's highest filled and lowest empty levels at Γ. The gap without tail states leaves about four orbitals per hundred atoms out of each band. The formation energy is from the elements' crystals, with no correction. The quench is many orders of magnitude faster than any real melt's, and the glass has no hydrogen or pores, so a deposited film may be denser or lighter. This composition may crystallise or unmix when it is really melted. In tests r²SCAN-D3 lowered the potential's resting cells by 20 to 75 meV/atom, so the potential's structures are approximate.", "check_against_measurements": {"summary": "This method's density was compared with 44 bulk chalcogenide glasses. It was 5% low on average and 12% low at worst, and a change between any two was off by 4.4% (root mean square). Between like glasses of one series it did no better than keeping the volume of an atom constant. The error follows the composition, for a reason that is unchecked. Ge–As–Se glasses with at most 25% Ge and at least 60% Se were 6 to 10% too light and GeS₂ 12%, while selenides with 33 to 40% Ge were within 2%, glasses with Ga within about 3%, and tellurides 0 to 5% too light. The number density is the same quantity over the known mean mass, so it has the same errors. No deposited film was compared, and nor was any gap, formation energy or coordination number.", "properties": {"density": {"bar": "met", "least_change_taken_as_resolved": "13%"}, "number density": {"bar": "met", "least_change_taken_as_resolved": "13%"}}}, "density_g_per_cm3": {"mean": 3.945, "standard_error": 0.011}, "atoms_per_nm3": {"mean": 32.349, "standard_error": 0.09}, "mean_coordination": {"mean": 2.526, "standard_error": 0.001}, "formation_energy_ev_per_atom": {"mean": -0.114, "standard_error": 0.003}, "r2scan_gap_ev": {"mean": 1.188, "standard_error": 0.18}, "r2scan_gap_without_tail_states_ev": {"mean": 1.842, "standard_error": 0.028}, "hse06_gap_ev": {"mean": 1.642, "standard_error": 0.197}, "hse06_gap_without_tail_states_ev": {"mean": 2.356, "standard_error": 0.034}, "each_glass_density_g_per_cm3": [3.968, 3.973, 3.888, 3.956, 3.998, 3.923, 3.876, 3.996, 3.946, 3.887, 3.981, 3.986, 3.953, 3.884, 3.914, 3.993], "neighbours": {"As": {"As": {"number": 0.793, "distance_angstrom": 2.524}, "Si": {"number": 0.004, "distance_angstrom": 2.417}, "Se": {"number": 2.21, "distance_angstrom": 2.433}}, "Si": {"As": {"number": 0.018, "distance_angstrom": 2.417}, "Se": {"number": 3.982, "distance_angstrom": 2.292}}, "Se": {"As": {"number": 1.421, "distance_angstrom": 2.433}, "Si": {"number": 0.569, "distance_angstrom": 2.292}, "Se": {"number": 0.017, "distance_angstrom": 2.372}}}, "small_cells": {"asked": 6, "relaxed": 6, "with_hse06": 6, "whose_relaxation_ended_early": 0, "with_crystalline_order": 0}, "run_times": ["a learned potential's quench at 0.5 K/ps in LAMMPS, 4 melts to a run, 4 runs (400 atoms): 5,688 to 6,184 s each on 4 vCPUs (AMD EPYC).", "a learned potential's quench of 6 small cells in LAMMPS (78 atoms): 211 s on 4 vCPUs (AMD EPYC).", "r²SCAN-D3 relaxation, 6 runs (78 to 83 atoms): 204 to 625 s each on 16 vCPUs (AMD EPYC).", "r²SCAN-D3 single point, 6 runs (78 to 83 atoms): 16 to 50 s each on 16 vCPUs (AMD EPYC, Intel Xeon).", "HSE06 single point, 6 runs (78 to 83 atoms): 30 to 94 s each on 16 vCPUs (AMD EPYC, Intel Xeon)."]}